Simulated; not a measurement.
{"formula": "CoNiCu2", "space_group": "R3m", "property": "plasma frequency and Fermi velocity", "method": {"name": "r²SCAN", "program": "The DFT code and BoltzTraP2 26.3.1", "known_error": "In our tests on 28 metals, its plasma frequencies missed the measured ones by 13% in the median and were mostly too high, most of all in the magnets Fe and FeSn, at 1.7 and 2.6 times the measured."}, "notes": ["BoltzTraP2 interpolated the bands from 515 irreducible k-points. The sums over the Fermi surface are at 300 K, without spin–orbit coupling. The plasma frequency is Drude's, unscreened. All electrons are taken to have one mean free path λ, which isn't calculated. Correlations that make electrons heavier are left out.", "These are the figures of the magnetic order that is given, and can change much with that order.", "The remaining notes are on the crystal's structure and ground state.", "r²SCAN puts the magnetic metals Cr, Fe and Co too low in energy beside many of their compounds, so one that has been made can seem unstable, most of all where that element is among its competing phases.", "r²SCAN can give a metal moments that are too large, or that the real one lacks, and can choose the wrong order."], "caution": "The crystal's structure or ground state is in some doubt; see the notes after the results.", "values": {"plasma_frequency_eV": 6.85, "rms_fermi_velocity_1e5_m_per_s": 5.93, "resistivity_times_mean_free_path_1e-16_ohm_m2": 7.49, "lowest_plasma_frequency_eV": 6.0, "highest_plasma_frequency_eV": 7.23, "resistivity_times_mean_free_path_along_best_axis_1e-16_ohm_m2": 6.27, "resistivity_times_mean_free_path_along_worst_axis_1e-16_ohm_m2": 12.3, "spin_polarisation_of_current_percent": 55}, "structure": {"cell": {"a": 2.486, "c": 24.808}, "sites": [["Co", "3a", 0, 0, 0], ["Ni", "3a", 0, 0, 0.2528], ["Cu", "3a", 0, 0, 0.5027], ["Cu", "3a", 0, 0, 0.7517]], "relaxed_in": "r²SCAN", "starting_structure": "a calculated one from the Alexandria database"}, "ground_state": {"method": "r²SCAN", "program": "dft", "energy_above_hull_meV_per_atom": 64, "magnetic_order": "ferromagnetic", "kind_of_order_is_decided_in_this_method": false}, "notes_on_the_results": {"notes": ["The plasma frequency is 7.23 eV in the ab plane and 6.00 along c, with a root mean square of 6.85.", "The resistivity times λ is 6.27 × 10⁻¹⁶ Ω m² in the ab plane and 12.3 along c, with a harmonic mean of 7.49.", "The mean plasma frequency is 6.03 eV for the majority spin and 3.24 eV for the minority spin, which add in squares. In these sums the two spins have 0.14 and 0.42 states per eV and atom, with root-mean-square velocities of 10.3 and 3.26 × 10⁵ m/s. With one relaxation time, the current's spin polarisation is 55%, in favour of the majority spin.", "The remaining notes are on the crystal's structure and ground state.", "The magnetic order is undecided, since the lowest states are too close to rank with confidence."]}, "run_times": {"this_property": ["r²SCAN single point with band energies, 3 runs (4 atoms, 5,400 k-points, spin-polarised): from 21 s (bands at 198 k-points) to 25 s (bands at 515 k-points) on 16 vCPUs (AMD EPYC), summing to 69 s.", "BoltzTraP2, band interpolation and Boltzmann transport, 2 runs (4 atoms): 21 s (9 bands, 198 irreducible k-points) and 26 s (10 bands, 515 irreducible k-points) on 4 vCPUs (AMD EPYC).", "Together these used 22 vCPU-minutes."]}}